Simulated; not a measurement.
{"formula": "LaCu3Co4O12", "space_group": "Im-3", "property": "Bader charges", "method": {"name": "r²SCAN+U (U = 3 eV on Cu and 2.3 eV on Co), with Bader's analysis of the density", "program": "our DFT code", "known_error": "In our tests on over 100 crystals, our DFT code's and VASP's mean charges of an element differed by 0.01 e in the median, and by about 0.3 e at most, in perchlorates, where our DFT code's match a calculation with all the electrons."}, "notes": ["A Bader charge is not an oxidation state: in a salt it's usually smaller, and in an alloy it also counts how the atoms share the space.", "Our own script averages the atoms' charges, and gives any maximum of the density on a bond between two like atoms of a non-metal or metalloid to those atoms.", "The remaining notes are on the crystal's structure and ground state.", "In a compound of low-spin Fe, Co or Ni without moments, the gap in r²SCAN+U can be too wide as well as too narrow."], "caution": "The crystal's structure or ground state is in some doubt; see the notes after the results.", "structure": {"cell": {"a": 7.176}, "sites": [["La", "2a", 0, 0, 0], ["Cu", "6b", 0, 0.5, 0.5], ["Co", "8c", 0.25, 0.25, 0.25], ["O", "24g", 0, 0.1767, 0.3108]], "relaxed_in": "r²SCAN+U (U = 3 eV on Cu and 2.3 eV on Co)", "starting_structure": "a calculated one from the Alexandria database"}, "values": {"mean_charges_e": {"La": 2.15, "Cu": 1.32, "Co": 1.57, "O": -1.03}, "mean_basin_volumes_Å3": {"La": 14.9, "Cu": 8.4, "Co": 7.1, "O": 9.7}}, "ground_state": {"method": "r²SCAN+U", "program": "our DFT code", "energy_above_hull_meV_per_atom": 31, "magnetic_order": "none"}, "notes_on_the_results": {"notes": ["The remaining notes are on the crystal's structure and ground state.", "It has no moments but a trace, of 0.07 μB. Its two spins still fill differently shaped orbitals. That is a mixture of low and high spin, which this method can give near a spin crossover, and which may not be real."]}, "run_times": {"this_property": ["Our DFT code, r²SCAN+U single point with Bader charges (20 atoms, 6×6×6 k-mesh, spin-polarised): 69 s on 16 vCPUs (AMD EPYC)."]}}